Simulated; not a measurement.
{"formula": "CsOsF6", "space_group": "R-3m", "property": "magnetic ground state among collinear orders", "method": {"name": "r²SCAN", "program": "dft", "known_error": "On insulators without a U in our tests, it told rightly whether a magnet has a net moment or is an antiferromagnet in 124 of 135, missed measured ordered moments by 0.4 μB on average, and gave an order to 9 of 22 that really have none. Its competing phases and elements may have used any of our builds. Put on one zero, their energies agreed within 0.13 meV per atom in nine of ten, but about one magnetic run in fifty ended in another state."}, "notes": ["The moments are spins alone, and a site's is that within a sphere whose radius is about 0.4 of its atom's shortest bond. That holds only a third to three quarters of a 4d or 5d ion's spin.", "The values with spin–orbit coupling rest on a further run, with no atom moved and the spins started along c. All the others leave it out.", "With spin–orbit coupling a gap in r²SCAN is usually too narrow, so it needn't be nearer the real one than the gap without.", "The magnetic orders were compared without spin–orbit coupling, which is strong on Os, and can change which is lowest."], "caution": "Some of these results are doubtful; see the notes after them.", "structure": {"cell": {"a": 8.017, "c": 8.016}, "sites": [["Cs", "3a", 0, 0, 0], ["Os", "3b", 0, 0, 0.5], ["F", "18h", 0.11, 0.89, 0.6388]], "relaxed_in": "r²SCAN", "starting_structure": "a calculated one from the Alexandria database"}, "values": {"magnetic_order": "antiferromagnetic", "kind_of_order_is_decided_in_this_method": true, "net_moment_μB_per_formula_unit": 0.0, "site_moments_μB": {"Os": [1.42, -1.42], "F": [0.12, -0.12]}, "with_spin_orbit": {"sizes_of_spin_moments_μB": {"Os": 1.37}}, "without_it_on_the_same_k_points": {"sizes_of_spin_moments_μB": {"Os": 1.41}}, "list_of_orders": [{"order": "the ground state's order (spins opposed in all of the Os–Os pairs at 5.34 Å)", "energy_meV_per_magnetic_atom": -0.9}, {"order": "spins opposed in 2/3 of the Os–Os pairs at 5.34 Å", "energy_meV_per_magnetic_atom": -0.6}, {"order": "spins opposed in half of the Os–Os pairs at 5.34 Å", "energy_meV_per_magnetic_atom": -0.5}, {"order": "spins opposed in 1/3 of the Os–Os pairs at 5.34 Å", "energy_meV_per_magnetic_atom": -0.3}, {"order": "parallel spins", "energy_meV_per_magnetic_atom": 0}]}, "ground_state": {"method": "r²SCAN", "program": "dft", "energy_above_hull_meV_per_atom": 0}, "notes_on_the_results": {"notes": ["By their coarse meshes of k-points, the list's energies can be several meV off.", "The lowest orders that were compared lie within 1 meV per magnetic atom of each other, so in this method the crystal would order only below about 10 K, if at all, unless other pairs of spins couple more strongly.", "Spins are opposed in all of the Os–Os pairs at 5.34 Å and in none at 7.07 Å. The spins form alternating (001) layers, 2.7 Å apart.", "This is the lowest state found from six collinear starts. The list's distances and energies, per Os, are from rougher runs with fewer k-points, on the structure relaxed from parallel spins. With the full k-points, and relaxed only where that promised a gain, this state lies 0.9 meV per Os below parallel spins. Relaxing this order promised next to no gain, so its structure is the one to which the parallel start relaxed. The list leaves out the state without moments, which lies at +1656.", "Without a U, the gap in r²SCAN of a compound with moments on an open d shell can be several times too narrow."]}}